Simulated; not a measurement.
{"formula": "C14H14CoN2O8", "space_group": "P-1", "property": "lattice thermal conductivity", "of": {"temperature_K": 300}, "method": {"name": "the phonons' Boltzmann equation with three-phonon, four-phonon and isotope scattering but none by spins, and wave-like tunnelling between branches, on forces from r²SCAN+rVV10", "program": "The DFT code, phono3py 4.13 and FourPhonon 1.3, with our own scripts for the force constants", "known_error": "In our tests near 300 K, some in PBEsol, crystals that were too anharmonic for this method or had imaginary modes came out at 0.3 to 4 times the measured value."}, "notes": ["The forces are those of the antiferromagnetic state that was calculated, at 0 K. Heat that the spins carry is left out, and so is their scattering of phonons. That scattering would lower the lattice's part, above all where the spins are disordered. In our test at 300 K, MnF₂, MnO and MnTe, and NiO and Fe₂O₃ with a U, came out at 0.7 to 1.4 times their measured conductivities, but Cr₂O₃ at 3.4 times.", "An element's sites are numbered in the order in which the structure lists them.", "Wavevectors q are in the reciprocal axes of the conventional cell.", "The remaining notes are on the crystal's structure and ground state.", "Without a U, the gap in r²SCAN+rVV10 of a compound with moments on an open d shell can be several times too narrow.", "r²SCAN+rVV10 can choose the wrong magnetic order, or give one to a crystal that really has none."], "caution": "Some of these results are doubtful; see the notes after them.", "structure": {"cell": {"a": 5.237, "b": 6.962, "c": 9.707, "alpha": 88.4, "beta": 83.15, "gamma": 75.44}, "sites": [["N", "2i", 0.1347, 0.3206, 0.8308], ["H", "2i", 0.2468, 0.5357, 0.0933], ["H", "2i", 0.2788, 0.0094, 0.4349], ["H", "2i", 0.3565, 0.3908, 0.3224], ["H", "2i", 0.3803, 0.8152, 0.8454], ["H", "2i", 0.446, 0.3125, 0.5113], ["H", "2i", 0.5177, 0.1861, 0.7498], ["H", "2i", 0.4761, 0.197, 0.0152], ["Co", "1a", 0, 0, 0], ["C", "2i", 0.0316, 0.4681, 0.5699], ["C", "2i", 0.0552, 0.9374, 0.691], ["C", "2i", 0.0677, 0.0183, 0.4405], ["C", "2i", 0.1058, 0.5592, 0.1856], ["C", "2i", 0.1599, 0.4845, 0.3143], ["C", "2i", 0.2843, 0.3548, 0.5942], ["C", "2i", 0.3318, 0.2823, 0.7244], ["O", "2i", 0.1033, 0.0117, 0.1988], ["O", "2i", 0.1749, 0.2317, 0.9515], ["O", "2i", 0.3009, 0.8609, 0.6857], ["O", "2i", 0.3609, 0.7941, 0.9475]], "relaxed_in": "r²SCAN+rVV10", "starting_structure": "a measured one from the Crystallography Open Database"}, "values": {"conductivity_W_per_m_K": null}, "ground_state": {"method": "r²SCAN+rVV10", "program": "dft", "energy_above_hull_meV_per_atom": 268, "magnetic_order": "antiferromagnetic"}, "notes_on_the_results": {"notes": ["The conductivity isn't settled, since the calculation gives its phonons a mean width of 8.8% of their frequencies, which is too wide for the method, whose limit is 8%. That width may be the method's error, since the crystal has stiff bonds, with phonons up to 3396 cm⁻¹, and where such bonds swing, as in a molecular ion, this method can overstate four-phonon scattering. Without four-phonon scattering, whose calculated rates are unsure once they are so high, the mean width would be 2.1%. The fitted force constants give no imaginary phonon.", "Much of the heat would pass by tunnelling between modes, which this method overestimates in a crystal of weakly bound layers, chains or molecules. The solution itself came to 1.65 W/(m K), as a mean over directions. That and the figures below may be far off, and count as no values. In our tests, crystals that were too anharmonic mostly came out at 0.4 to 0.9 times their measured conductivities, but CuI at 4 times. The force constants were fitted to the forces in 70 randomly displaced supercells, with Born charges found by perturbation theory with PBEsol+U, on the crystal as relaxed in that, with a U of 3.32 eV on Co.", "By direction, the solution came to 1.48 W/(m K) along a, 0.77 along b and 2.53 along c, and its principal values are 0.57, 1.57 and 2.82. The lowest lies 18° from b. The lowest isn't settled, since much of it is tunnelling between modes, which this method overestimates across weakly bound layers or chains.", "The heat capacity is 1.93 MJ/(m³ K). In displacements as large as classical thermal motion's, the cubic forces are 13% of the harmonic ones. The strongest bonds set that figure, which says little of a loosely held atom. Over all the modes, most of which carry little heat, the phonons' widths are on average 8.8% of their frequencies, and would be 2.1% without four-phonon scattering. Four-phonon collisions make 40% of the scattering of those that carry the heat.", "Half of the heat is carried by phonons below 50 cm⁻¹, and nine tenths below 252, in a spectrum that reaches 3396 and whose widest gap runs from 1663 to 3124. Half is carried by free paths of over 4.6 nm, in modes that hold 1.6% of the heat capacity. Half is carried by phonons that are faster than 2.2 km/s, and half by those that live longer than 2.0 ps. These medians follow whichever modes still carry the heat, so more scattering can raise them.", "By frequency, in steps of 50 cm⁻¹ from zero, the shares of the heat are 51, 15, 12, 8, 5, 4 and 3%, with 4% above 350. By branch, counted from the lowest at each wavevector, the first 6 carry 23, 18, 17, 3, 4 and 1%, and the other 111 together 34%.", "These are the 8 modes with the largest shares of the heat on this mesh of 105 wavevectors, each with its number of equivalent wavevectors, its frequency, speed and lifetime, and their joint share: branch 3 at q = (0, 1/5, 0), ×2, 39 cm⁻¹, 4.9 km/s, 5.3 ps, 6.1%; branch 1 at q = (1/7, 1/5, 0), ×2, 16 cm⁻¹, 3.3 km/s, 10 ps, 5.3%; branch 3 at q = (1/7, 0, 0), ×2, 47 cm⁻¹, 4.5 km/s, 5.1 ps, 4.6%; branch 2 at q = (0, 1/5, 0), ×2, 24 cm⁻¹, 3.5 km/s, 6.3 ps, 3.7%; branch 2 at q = (1/7, 0, 0), ×2, 24 cm⁻¹, 2.6 km/s, 11 ps, 3.1%; branch 1 at q = (0, 0, 1/3), ×2, 20 cm⁻¹, 1.7 km/s, 15 ps, 2.6%; branch 1 at q = (0, 1/5, 0), ×2, 24 cm⁻¹, 2.2 km/s, 11 ps, 2.5%; branch 2 at q = (1/7, 1/5, 0), ×2, 28 cm⁻¹, 2.8 km/s, 5.4 ps, 2.0%. The modes nearest Γ also stand for the longer waves that the mesh misses, so their shares, and those of the lowest frequencies, depend on the mesh. The four-phonon rates are sampled at random, so the lifetime and share of a mode that is scattered mostly that way can be far off.", "It would be 59% higher without four-phonon scattering, the same with one isotope of each element, and the same by relaxation times. Tunnelling between modes gives 50% of it, or 0.82 W/(m K), which is left out of the shares of the heat above. Our own correction for the longest sound waves, which phono3py's mesh samples poorly, gives 8% of the conductivity. In grains of 100 nm, whose walls scatter every phonon, it is 1.56 W/(m K), or 95% as much. That includes 0.82 W/(m K) of tunnelling, which was calculated again with the walls' scattering added to the modes' widths. Of the heat in those grains, tunnelling aside, half is carried below 60 cm⁻¹ and nine tenths below 257, and the lowest three branches carry 53%. Tunnelling isn't calculated again for the mean values without four-phonon scattering and with one isotope of each element, but is held at 0.82 W/(m K).", "By the fitted force constants, the lowest optical mode at Γ is 61 cm⁻¹, with 38% of its kinetic energy on C (11% on C6), 37% on O (17% on O3) and 19% on Co; and the lowest mode of the waves that double the cell, at q = (0, 0, 1/2), is 26 cm⁻¹, moving the atoms mostly along b, with 44% of its kinetic energy on O (14% on O2 and 14% on O4), 26% on Co and 19% on C. Under 40 cm⁻¹ the fit can be off by tens of cm⁻¹, and can hide a weak instability. A mode can be low because its atoms are heavy, so these shares needn't show which atom is held most loosely.", "At 300 K its phonons are strongly damped. Heat then also shifts their frequencies, which is left out, and can change the value by a third or more. The widths and the four-phonon share may be too high, and the conductivity too low, since the crystal has stiff bonds, with phonons up to 3396 cm⁻¹, and where such bonds swing, as in a molecular ion, this method can overstate four-phonon scattering. Hydrogen's zero-point motion is large, and its effect on the force constants is left out. In our test, r²SCAN gave LiH 1.5 times its measured conductivity, and NaH 3 times a pressed pellet's.", "In its harmonic spectrum, by frozen waves, a mode at Γ or on the zone's boundary is too soft, beside the calculation's noise, to be sure of its frequency or that it's real.", "The remaining notes are on the crystal's structure and ground state.", "Its volume ends 6% smaller than in the measured structure from which it began. The calculation leaves out thermal and zero-point expansion."]}, "run_times": {"this_property": ["Drawing of randomly displaced supercells: 22 s on 4 vCPUs (Intel Xeon).", "r²SCAN+rVV10 single point, 74 runs (spin-polarised): from 69 s (234 atoms, 3 k-points) to 14 min (390 atoms, 4 k-points) on 16 vCPUs, summing to 5.0 h.", "PBEsol+U single point, 2 runs (78 atoms, 18 k-points, spin-polarised): 11 to 13 s each on 16 vCPUs (AMD EPYC).", "PBEsol+U search for the lowest filling of the orbitals (78 atoms, 6 k-points, spin-polarised, light settings): 42 s on 16 vCPUs (AMD EPYC).", "PBEsol+U relaxation, 3 runs (78 atoms, spin-polarised): from 17 s (18 k-points, 2 steps) to 97 s (18 k-points, 14 steps) on 16 vCPUs (AMD EPYC), summing to 2.6 min.", "PBEsol+U single point with band energies, 2 runs (78 atoms, 60 k-points, spin-polarised): 57 s (bands at 36 k-points) and 3.6 min (bands at 68 k-points) on 16 vCPUs.", "PBEsol+U DFPT permittivity and Born charges with their ground state (78 atoms, 24 k-points, further k-points of its own for the field's response, spin-polarised): 7.9 min on 16 vCPUs (AMD EPYC).", "phono3py and FourPhonon, phonon Boltzmann transport with three-phonon scattering and randomly sampled four-phonon processes, after a fit of force constants to given forces (39 atoms, 105 three-phonon q-points): 60 min on 16 vCPUs (AMD EPYC).", "Together these used 101 vCPU-hours."]}}